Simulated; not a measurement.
{"formula": "CaCoNb2N4", "space_group": "Cmcm", "property": "magnetic ground state among collinear orders", "method": {"name": "r²SCAN", "program": "dft", "known_error": "On metals of V to Ni other than oxides and halides in our tests, it told rightly whether a magnet has a net moment or is an antiferromagnet in 82 of 96, made strong magnets' net moments 14% too large on average, and gave moments to 13 of 22 that have no magnetic order. Its competing phases and elements may have used any of our builds. Put on one zero, their energies agreed within 0.13 meV per atom in nine of ten, but about one magnetic run in fifty ended in another state."}, "notes": ["The moments are spins alone, and a site's is that within a sphere whose radius is about 0.4 of its atom's shortest bond.", "A label such as N2 counts that element's sites, in the structure's order.", "Plain r²SCAN's moments in the antiferromagnetic metals that we tested were about right where the measured ones are large, but 1 to 2 μB too high where those are about 2 μB or less. Plain r²SCAN also gives moments, small or large, to many metals that have no magnetic order.", "r²SCAN puts the magnetic metals Cr, Fe and Co too low in energy beside many of their compounds, so this crystal's energy above the hull may be too high."], "caution": "Some of these results are doubtful; see the notes after them.", "structure": {"cell": {"a": 3.127, "b": 10.634, "c": 10.786}, "sites": [["Ca", "4c", 0, 0.1071, 0.25], ["Co", "4c", 0, 0.8396, 0.25], ["Nb", "8f", 0, 0.3691, 0.0521], ["N", "4a", 0, 0, 0], ["N", "4c", 0, 0.4408, 0.25], ["N", "8f", 0, 0.2713, 0.6093]], "relaxed_in": "r²SCAN", "starting_structure": "a calculated one from the Alexandria database"}, "values": {"magnetic_order": "antiferromagnetic", "kind_of_order_is_decided_in_this_method": true, "net_moment_μB_per_formula_unit": 0.0, "site_moments_μB": {"Co": [1.57, -1.57], "Nb": [0.05, -0.05], "N2": [0.16, -0.16], "N3": [0.03, -0.03]}, "list_of_orders": [{"order": "the ground state's order (spins opposed in none of the Co–Co pairs at 3.13 Å, none at 5.54 Å and all at 5.92 Å)", "energy_meV_per_magnetic_atom": -67}, {"order": "spins opposed in none of the Co–Co pairs at 3.13 Å, all at 5.54 Å and all at 5.92 Å", "energy_meV_per_magnetic_atom": -56}, {"order": "spins opposed in half of the Co–Co pairs at 3.13 Å, 1/4 at 5.54 Å and 3/4 at 5.92 Å", "energy_meV_per_magnetic_atom": -37}, {"order": "spins opposed in none of the Co–Co pairs at 3.13 Å, none at 5.54 Å and half at 5.92 Å", "energy_meV_per_magnetic_atom": -35}, {"order": "parallel spins", "energy_meV_per_magnetic_atom": 0}, {"order": "spins opposed in all of the Co–Co pairs at 3.13 Å, half at 5.54 Å and half at 5.92 Å", "energy_meV_per_magnetic_atom": 8.3}]}, "ground_state": {"method": "r²SCAN", "program": "dft", "energy_above_hull_meV_per_atom": 46}, "notes_on_the_results": {"notes": ["By their coarse meshes of k-points, the list's energies can be several meV off.", "Spins are parallel out to 5.54 Å, and opposed in all of the Co–Co pairs at 5.93 Å and in none at 6.25 Å. The spins form alternating (001) layers, 5.4 Å apart.", "This is the lowest state found from 17 collinear starts. The list's distances and energies, per Co, are from rougher runs with fewer k-points, on the structure relaxed from parallel spins. With the two compared states relaxed and with the full k-points, this state lies 64 meV per Co below parallel spins. The list leaves out further states, from −32 up.", "The ground state's bands, in r²SCAN, touch or overlap only slightly, and that functional can close a real gap."]}}